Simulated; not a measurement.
{"series": "on bare Pt(111): HfL₄ dissociates at its bond to L", "what_changes": "the ligand L", "about": "These values are gathered from the members' own records, and the series may have further members that aren't given here. A pair of members is compared in the methods that have both. The methods disagree on it if two put it in opposite orders, each by more than any stated margin, and it's otherwise too close to tell if one is within that margin. Signs are counted likewise. A percentage is null where the mean size is within the margin. Agreement between methods doesn't show that they're right.", "quantities": [{"quantity": "the adsorption energy, in eV", "methods_and_checks": ["Plane-wave PAW DFT on slabs in the DFT code, with no zero-point terms. A learned potential proposed the structures, r²SCAN+rVV10 converged them, and any other method is a single point on those. This sort of step missed our check against measurements. Against 10 barriers from the gas to the dissociation of H₂, CH₄ and NH₃ on elemental metals, derived from experiments, r²SCAN+rVV10 was off by 0.34 eV on average (55% of their mean size), and too low in 9. Of 24 differences over 0.3 eV between those cases, r²SCAN+rVV10 had the right sign in 24, and was off by 0.26 eV (35%) on average. Most of the references are for a rigid face, where ours relaxes. That of H₂ on Ru is on the way in from the gas, where ours is a later saddle. No precursor was checked. RPBE has no dispersion term, so can put a state that dispersion binds, as it does a large adsorbed molecule, far too high. The methods' agreement is therefore also counted without it."], "members": [{"member": "Cl", "note": "Its own record lists a doubt.", "r²SCAN+rVV10": -2.0, "rev-vdW-DF2": -1.53, "RPBE": 0.1}, {"member": "NMe₂", "note": "Its own record lists a doubt. Its path starts with one bond already parted, for which no saddle was located.", "r²SCAN+rVV10": -4.27, "rev-vdW-DF2": -3.49, "RPBE": -0.2}], "agreement": {"margin": 0.03, "all methods but RPBE": {"on_each_member's_sign": {"agree": 2, "disagree": 0}, "on_each_pair's_order": {"agree": 1, "disagree": 0}}, "all methods": {"on_each_member's_sign": {"agree": 1, "disagree": 1}, "on_each_pair's_order": {"agree": 1, "disagree": 0}}, "rev-vdW-DF2 against r²SCAN+rVV10": {"on_each_member's_sign": {"agree": 2, "disagree": 0}, "on_each_pair's_order": {"agree": 1, "disagree": 0}, "mean_difference": 0.625, "mean_absolute_difference_as_percent_of_the_mean_size": 19.9, "mean_absolute_difference_in_changes_between_members_as_percent_of_their_mean_size": 13.7}, "RPBE against r²SCAN+rVV10": {"on_each_member's_sign": {"agree": 1, "disagree": 1}, "on_each_pair's_order": {"agree": 1, "disagree": 0}, "mean_difference": 3.08, "mean_absolute_difference_as_percent_of_the_mean_size": 98.4, "mean_absolute_difference_in_changes_between_members_as_percent_of_their_mean_size": 86.8}}}, {"quantity": "the reaction energy, in eV", "methods_and_checks": ["Plane-wave PAW DFT on slabs in the DFT code, with no zero-point terms. A learned potential proposed the structures, r²SCAN+rVV10 converged them, and any other method is a single point on those. This sort of step missed our check against measurements. Against 10 barriers from the gas to the dissociation of H₂, CH₄ and NH₃ on elemental metals, derived from experiments, r²SCAN+rVV10 was off by 0.34 eV on average (55% of their mean size), and too low in 9. Of 24 differences over 0.3 eV between those cases, r²SCAN+rVV10 had the right sign in 24, and was off by 0.26 eV (35%) on average. Most of the references are for a rigid face, where ours relaxes. That of H₂ on Ru is on the way in from the gas, where ours is a later saddle. No precursor was checked. RPBE has no dispersion term, so can put a state that dispersion binds, as it does a large adsorbed molecule, far too high. The methods' agreement is therefore also counted without it."], "members": [{"member": "Cl", "note": "Its own record lists a doubt.", "r²SCAN+rVV10": -1.99, "rev-vdW-DF2": -1.45, "RPBE": 0.31}, {"member": "NMe₂", "note": "Its own record lists a doubt.", "r²SCAN+rVV10": -3.85, "rev-vdW-DF2": -3.07, "RPBE": 0.21}], "agreement": {"margin": 0.03, "all methods but RPBE": {"on_each_member's_sign": {"agree": 2, "disagree": 0}, "on_each_pair's_order": {"agree": 1, "disagree": 0}}, "all methods": {"on_each_member's_sign": {"agree": 0, "disagree": 2}, "on_each_pair's_order": {"agree": 1, "disagree": 0}}, "rev-vdW-DF2 against r²SCAN+rVV10": {"on_each_member's_sign": {"agree": 2, "disagree": 0}, "on_each_pair's_order": {"agree": 1, "disagree": 0}, "mean_difference": 0.66, "mean_absolute_difference_as_percent_of_the_mean_size": 22.6, "mean_absolute_difference_in_changes_between_members_as_percent_of_their_mean_size": 12.9}, "RPBE against r²SCAN+rVV10": {"on_each_member's_sign": {"agree": 0, "disagree": 2}, "on_each_pair's_order": {"agree": 1, "disagree": 0}, "mean_difference": 3.18, "mean_absolute_difference_as_percent_of_the_mean_size": 108.9, "mean_absolute_difference_in_changes_between_members_as_percent_of_their_mean_size": 94.6}}}]}